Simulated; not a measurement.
{"formula": "Eu3TaAs3O", "space_group": "Pnma", "property": "magnetic ordering temperature, exchange couplings and magnons", "method": {"name": "r²SCAN+U (U = 5.4 eV on Eu) linear response, with a classical Monte Carlo", "program": "The DFT code and UppASD 6.0.2"}, "notes": ["These values belong to the calculated collinear order, which may well not be the real one, and another order would have others.", "The spins are turned slightly, with all the electrons free to relax, and the energy is mapped on E = −Σ J e·e over pairs of unit vectors, so a positive J favours parallel spins.", "The model leaves out anisotropy, which can hold a collinear order against a small gain.", "The Curie–Weiss temperature is much rougher than an ordering temperature, and can have the wrong sign where couplings compete.", "A coupling's neighbours are the number of such pairs that an atom of its first site has, on average.", "An element's sites are numbered as they come in the structure.", "The values leave out spin–orbit coupling.", "The remaining notes are on the crystal's structure and ground state.", "r²SCAN can make the volume of a compound of divalent Eu 5% too small."], "caution": "Some of these results are doubtful; see the notes after them.", "values": {"curie_temperature_K": null, "mean_field_temperature_K": null, "curie_weiss_temperature_K": 2.9, "model_keeps_the_order": false, "magnon_bandwidth_meV": null, "mean_spins_with_what_they_induce_μB": {"Eu1": 7.0, "Eu2": 7.0}, "chief_couplings": [{"pair": "Eu1–Eu2", "distance_Å": 3.87, "neighbours": 2, "J_meV": 1.63}, {"pair": "Eu1–Eu2", "distance_Å": 4.28, "neighbours": 2, "J_meV": 0.59}, {"pair": "Eu2–Eu2", "distance_Å": 4.38, "neighbours": 2, "J_meV": 0.35}, {"pair": "Eu2–Eu2", "distance_Å": 6.11, "neighbours": 1, "J_meV": -1.6}, {"pair": "Eu2–Eu2", "distance_Å": 6.18, "neighbours": 2, "J_meV": -1.3}, {"pair": "Eu2–Eu2", "distance_Å": 6.32, "neighbours": 2, "J_meV": -0.89}, {"pair": "Eu1–Eu1", "distance_Å": 6.18, "neighbours": 2, "J_meV": -1.2}]}, "structure": {"cell": {"a": 6.182, "b": 10.509, "c": 12.526}, "sites": [["Eu", "4c", 0.2343, 0.25, 0.128], ["Eu", "8d", 0.25, 0.5408, 0.3739], ["Ta", "4c", 0.1608, 0.25, 0.5532], ["As", "4c", 0.2373, 0.25, 0.3626], ["As", "8d", 0.2409, 0.5399, 0.1259], ["O", "4c", 0.3552, 0.25, 0.9414]], "relaxed_in": "r²SCAN+rVV10", "starting_structure": "a measured one from the Crystallography Open Database"}, "ground_state": {"method": "r²SCAN+rVV10", "program": "dft", "energy_above_hull_meV_per_atom": 0, "magnetic_order": "ferromagnetic"}, "notes_on_the_results": {"notes": ["Europium's couplings are weak, so they can be sensitive to the PAW data, to the U, and to the orbitals on which that acts, which here are orthogonalised pseudo-atomic ones.", "In this calculation it is an insulator, with a gap of 0.71 eV. That is judged on a k-mesh, between whose points so narrow a gap may close.", "All of one atom's couplings add up to: Eu1 +5.64, Eu2 −1.69 meV. The model fades them out between 7 and 14 Å, and each sum is of the faded ones, though the chief couplings are given whole.", "Cooled in UppASD, the model ends in a spiral with a period of about 11 Å, 2.8 meV per spin below this order. That gain is 88.0% of the cooled state's energy. In that state the Eu2–Eu2 pairs at 6.11 Å that are parallel in this order have a mean cosine of −0.95, and the Eu2–Eu2 pairs at 6.18 Å that are parallel in this order have a mean cosine of −0.98.", "In a classical Monte Carlo (UppASD) the cooled state orders at 12 K, against 24 K in mean field. Since that state isn't the collinear order that was calculated, neither of its temperatures is given as a value. Couplings from small turns may not hold so far from the calculated order, so they suggest only that turning some spins would lower it.", "The response is on a k-mesh of 32 points, with a smearing of 0.05 eV.", "The remaining notes are on the crystal's structure and ground state.", "Its volume ends 5% smaller than in the measured structure from which it began, which is beyond the usual error.", "r²SCAN puts europium's filled 4f states too high, which often closes a gap, and then makes its magnetic order unreliable. In that functional the crystal's electrons nearly fill whole bands, so the real one may well be a semiconductor.", "r²SCAN+rVV10 can choose the wrong magnetic order in a metal."]}, "run_times": {"this_property": ["r²SCAN+U single point (32 atoms, 24 k-points, spin-polarised, light settings): 32 s on 16 vCPUs (Intel Xeon).", "r²SCAN+U single point with exchange couplings (32 atoms, 32 k-points, spin-polarised): 20 min on 60 vCPUs (Intel Xeon).", "UppASD, classical Heisenberg Monte Carlo temperature scan with the model's ground state (12 spins and 1,032 couplings per cell, supercells of some thousands of spins): 7.0 min on 2 vCPUs (AMD EPYC).", "Together these used 20 vCPU-hours."]}}